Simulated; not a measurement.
{"step": "PF2* → PF* + F*", "face": "Ir(111)", "about": "Part of a network of reactions for the thermal atomic layer deposition of Ir on itself. The slab was cut from the crystal at rev-vdW-DF2's lattice (a = 3.859 Å), and is 11.1 Å thick, with its lowest 67% of atoms held. In rev-vdW-DF2's tests of this slab with Cl, CO and an adatom, a finer k-mesh than the energies' moved an energy of adsorption by up to 0.02 eV (1.0%), a wider cell (where the site was the same) by 0.05 eV (2.3%), and more held layers by 0.06 eV (2.9%), where the percentages are of those energies' mean size.", "method": "Plane-wave PAW DFT in our DFT code. rev-vdW-DF2 made the structures and vibrations, from starts that learned potentials proposed, and r²SCAN+rVV10, optB88-vdW and RPBE are single points on those structures. optB88-vdW is close kin to rev-vdW-DF2, so their agreement shows little, and RPBE has no dispersion, so it binds large fragments too weakly. A star marks what is adsorbed. Each fragment is alone in its cell on a clean face, where a film that grows is crowded and rough. Energies are electronic, with no zero-point energy unless they say so. The slab is Ir96, with its lowest 64 atoms held, in a cell of 1.03 nm² by 27.5 Å, with a dipole correction. Its k-mesh is 2×2 shifted for structures and 3×3 shifted for energies, which are extrapolated from a Gaussian smearing of 0.2 eV. Each energy had a search for lower electronic states. rev-vdW-DF2's also tested for a magnet, and the other methods have spin only where it found one. Wavenumbers are with the slab held still, so by the reduced mass the stretch of a bond to one of its atoms is too low, by up to about half where that atom is much the lighter. Reactants and products are each at their lowest found, and apart, from runs that aren't among those timed here. Atoms count as bonded within 1.22 times the sum of their covalent radii plus 0.1 Å, and hollows of different stacking aren't told apart.", "search": "The learned potential PET-MAD began 18 scans and 40 guesses with the bonds half made, and refined the lowest, which it also tried at 24 other places. Another learned potential climbed from 32 copies of the lowest tops. DFT tried 2 of the lowest paths, and a lower one may exist. Moves between sites and conformers are taken to be faster than the step. One calculator jumped between all these structures, which is the likely cause of any warning on its trajectory's energy.", "known_errors": ["Against 15 barriers of small molecules on Ru, Rh, Ir and NiAl, derived from measurements (three are those of functionals that match molecular beams, one of them RPBE), the mean absolute error was 0.41 eV (46% of the mean size) in rev-vdW-DF2, 0.50 (55%) in r²SCAN+rVV10, 0.35 (39%) in optB88-vdW and 0.16 (18%) in RPBE. On average rev-vdW-DF2 put the 7 from the gas 0.56 eV (77%) too low, the 5 splittings on the surface 0.29 eV (31%) too low and the 3 recombinations 0.28 eV (22%) too high. In rev-vdW-DF2, 29 differences between them of over 0.2 eV (0.87 on average) were 58% off, and 86% had the right sign. So rev-vdW-DF2 missed our pass mark (0.2 eV and 25%, with differences under 50% off and 85% right in sign). RPBE met it. Trends between faces are barely tested. No measured case had a halogen, a precursor or a large ligand, or was on Mo or a silicide.", "A random 162 steps were searched again on PET-MAD alone, about three times as hard and from another seed. In rev-vdW-DF2 its top was over 0.1 eV lower (about 14% of a typical barrier) in 24, and that much higher in 11. Only 10 of the lower ones were converged saddles that lead to the products, and those were at most 0.5 eV lower.", "As a test of the program alone, VASP made r²SCAN+rVV10 single points on the same structures for 1099 steps of smaller fragments without spin. Its barriers differed from our DFT code's by a mean 0.004 eV (0.6% of their mean size), and by at most 0.03."], "outcome": "The top is a saddle that was converged on DFT's forces, with a negative curvature along its mode. DFT relaxations from its two sides gave the structures before and after it. Those could stop at 0.05 eV/Å, so either may be a shelf and no true minimum.", "top_above_the_reactants_eV": {"rev-vdW-DF2": 0.98, "r²SCAN+rVV10": 1.05, "optB88-vdW": 1.0, "RPBE": 1.09, "range": "0.11 eV, 11% of their mean size (0.07 eV without RPBE)"}, "reaction_energy_eV": {"rev-vdW-DF2": 0.57, "r²SCAN+rVV10": 0.55, "optB88-vdW": 0.6, "RPBE": 0.62, "range": "0.07 eV, 12% of their mean size (0.05 eV without RPBE)", "signs": "agree"}, "rates": {"about": "By transition-state theory, at kT/h over the highest in free energy of the top and the two sides, with no tunnelling, diffusion or count of equivalent paths. Where two fragments meet, a constant is per site, and is to be multiplied by both coverages. The adsorbate's atoms vibrate harmonically on a rigid slab, with imaginary modes and those under 50 cm⁻¹ raised to that, which understates the entropy of what is loosely bound.", "°C": [200, 300, 400], "forward": {"rev-vdW-DF2_zero_point_change_to_the_top_eV": -0.04, "rev-vdW-DF2_prefactor_over_the_top_at_300_°C_per_s": "5.6e+12", "log10_rate_constant_per_s": {"rev-vdW-DF2": [2.7, 4.5, 5.8], "r²SCAN+rVV10": [2.0, 3.9, 5.2], "optB88-vdW": [2.5, 4.3, 5.6], "RPBE": [1.5, 3.5, 4.9], "range": [1.2, 1.0, 0.9], "range_without_RPBE": [0.7, 0.6, 0.6]}}, "backward": {"rev-vdW-DF2_zero_point_change_to_the_top_eV": -0.01, "rev-vdW-DF2_prefactor_over_the_top_at_300_°C_per_s": "2.9e+12", "log10_rate_constant_per_s": {"rev-vdW-DF2": [8.2, 9.0, 9.5], "r²SCAN+rVV10": [7.3, 8.2, 8.9], "optB88-vdW": [8.4, 9.1, 9.6], "RPBE": [7.6, 8.4, 9.1], "range": [1.1, 0.9, 0.7], "range_without_RPBE": [1.1, 0.9, 0.7]}}}, "in_rev-vdW-DF2": {"apart": {"PF2*": "P to 2 Ir", "F*": "F to 1 Ir", "PF*": "P to 3 Ir"}, "along_the_path": {"before": {"eV_against_the_top_on_the_structures_mesh": -0.97, "parting_P2–F3_Å": 1.59, "bonded": "P to 2 Ir"}, "top": {"eV_against_the_top_on_the_structures_mesh": 0.0, "parting_P2–F3_Å": 2.11, "bonded": "P to 3 Ir; F to 1 Ir"}, "after": {"eV_against_the_top_on_the_structures_mesh": -0.42, "parting_P2–F3_Å": 3.25, "bonded": "P to 3 Ir; F to 1 Ir"}}, "at_the_top": {"bonds_to_the_slab_Å": {"P2–Ir(s)": [2.22, 2.22, 2.49], "F3–Ir(s)": [2.18]}, "own_bonds_Å": {"F1–P2": 1.58, "P2–F3": 2.11}, "bader_charge_e": -0.16, "bader_charges_e": {"F1": -0.77, "P2": 1.23, "F3": -0.62}, "work_function_eV": {"clean": 5.75, "with_it": 5.95}, "d_band_centre_of_the_bonded_atoms_when_clean_eV": -2.13, "largest_move_of_a_slab_atom_Å": 0.13, "wavenumbers_cm-1": "246i 104 108 155 208 301 352 372 862", "structure_Å": "F1 0.00 0.00 3.17; P2 -0.01 -0.31 1.63; F3 -0.02 -2.36 2.13; Ir(s) -1.50 -0.70 0.03; Ir(s) 1.48 -0.72 0.03; Ir(s) -0.01 1.67 0.12; Ir(s) -0.01 -3.07 0.07"}}, "run_times": ["a search for a fragment's poses with the learned potential PET-MAD (99 atoms): 584 s on 16 vCPUs (AMD EPYC).", "a search for a step's saddles with the learned potential PET-MAD (99 atoms): 440 s on 16 vCPUs (AMD EPYC).", "rev-vdW-DF2 search for a saddle and its ends in our DFT code, with the learned potential PET-MAD choosing the steps (99 atoms): 1,152 s on 16 vCPUs (AMD EPYC).", "rev-vdW-DF2 relaxation of a slab in our DFT code (96 atoms): 58 s on 16 vCPUs (AMD EPYC).", "rev-vdW-DF2 single point on a slab in our DFT code, with a search for lower electronic states, 3 runs (96 to 99 atoms): 30 to 663 s each on 16 vCPUs (AMD EPYC).", "r²SCAN+rVV10 single point on a slab in our DFT code, with a search for lower electronic states, 2 runs (96 to 99 atoms): 206 to 485 s each on 16 vCPUs (AMD EPYC).", "optB88-vdW single point on a slab in our DFT code, with a search for lower electronic states, 2 runs (96 to 99 atoms): 52 to 91 s each on 16 vCPUs (AMD EPYC).", "RPBE single point on a slab in our DFT code, with a search for lower electronic states, 2 runs (96 to 99 atoms): 39 to 49 s each on 16 vCPUs (AMD EPYC).", "searches for saddles and their ends with a learned potential, and not DFT (99 atoms): 12 s on one shared H100.", "rev-vdW-DF2 force constants of an adsorbate by finite differences in our DFT code (99 atoms): 581 s on 16 vCPUs (AMD EPYC)."]}